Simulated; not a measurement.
{"material": "amorphous Al₀.₈Sc₀.₂O₁.₅ on monolayer WSe₂", "family": "amorphous insulators on monolayer channels", "design": {"channel": "WSe2", "host": "Al", "guest": "Sc", "share": 0.2, "nitrogen": 0}, "what": "one periodic stack of amorphous Al₀.₈Sc₀.₂O₁.₅ and monolayer WSe₂, with two interfaces", "formula": "Al45Sc11W12H8O88Se24", "method": "A stack is periodic, with one perfect trigonal prismatic sheet of 12 formula units between the two faces of a film of the insulator. The film was melted and quenched alone by the learned potential PET-MAD, with every mass set to 25 u, and four hydrogens on each face, which extra anions balance (two H₂O in an oxide). Restraints kept it within 21 Å, the anions apart, and each hydrogen on an anion near its face. That potential, with D3's dispersion, laid the sheet on the film and set the stack's height. Then r²SCAN+rVV10 relaxed its atoms for up to about eight steps at Γ, and r²SCAN at one other k-point lined up the sheet and the film's middle by the potentials at their atoms. The insulator's edges are medians over 6 cells of the glass alone, which PET-MAD quenched and r²SCAN relaxed. They are from PBE0 with 1/ε∞ of exact exchange, in one snapshot of PET-MAD's zero-point and 300 K vibrations. The sheet is cut from the 2H crystal, as r²SCAN+rVV10 relaxes that. Its edges are the free sheet's in HSE06, each moved as spin–orbit coupling moves r²SCAN's. The code is our DFT code, but for the crystal, the spin–orbit shifts and the glass's ε∞, which are VASP's.", "check_against_measurements": {"summary": "This method failed its check, against 20 barriers for holes by photoemission on MoS₂ and WS₂ of one or more layers. A change of insulator was 1.31 eV off (root mean square), where 0.5 was allowed and predicting no change gives 1.28. The values were 1.0 eV off, and the worst, one each of TiO₂ and ZnO, 2.5 eV. Three changes of channel on silica were 0.95 eV off, against 0.57. Six conduction edges by internal photoemission were from 0.4 eV too low to 1.4 eV too high. These figures are from before hydrogen was tethered to the anions in the melt. The channel's gap, which the barrier for electrons subtracts, is unchecked, as are the density, the permittivity and the bonds.", "properties": {}}, "caveats": ["The barriers rest on the dipoles of the film's faces, which the potential and the assumed amount of hydrogen set, and the standard errors leave that out. The potential feels no long-range field, and nothing keeps a film unpolarised. So a stack's barriers are for the film's middle, between faces whose own can differ by 2 eV. An insulator that is grown on a sheet may meet it quite differently, and its screening of the sheet's gap isn't included.", "A stack has a gap if r²SCAN gives it over 0.3 eV at its one k-point. The others are averaged in, and the mean is unsound if they are the majority.", "By our own rule, a cell is partly crystallised if its cations' strongest Bragg peak is over half a perfect crystal's. Glassy ones have 0.15 to 0.4 of it, and some lie between.", "The hybrid's gaps of these glasses can miss those of real films by about 2 eV either way. Silica's is 9.9 eV against a measured 8.9 (Afanas'ev and Stesmans, 2000).", "The quick quench leaves defects in some films, such as molecules of water, or silicon with under four anions."], "this_stack": {"electron_barrier_ev": 1.912, "hole_barrier_ev": 3.307, "r2scan_gap_at_one_k_point_ev": 2.275}, "mean_of_all_stacks": {"electron_barrier_ev": 1.637, "hole_barrier_ev": 3.582, "percent_with_a_gap": 100.0}, "partly_crystallised": false, "strongest_bragg_peak_of_the_cations": 0.235, "closest_pair_across_without_hydrogen": {"atoms": "Se–O", "angstrom": 3.1}, "hydrogens_on_no_anion": 0, "oxygens_with_two_or_more_hydrogens": 1, "quench_ps": 14.4, "structure_from_learned_potential": {"lattice_angstrom": [[11.424, 0.0, 0.0], [-5.712, 9.894, 0.0], [0.0, 0.0, 24.69]], "sites_fractional": [["W", 0.158, 0.6649, 0.0508], ["Se", 0.8271, 0.3339, 0.9827], ["Se", 0.8246, 0.3319, 0.1175], ["W", 0.3245, 0.9987, 0.0498], ["Se", 0.9932, 0.6663, 0.9831], ["Se", 0.9923, 0.6664, 0.1183], ["W", 0.1593, 0.1662, 0.0502], ["Se", 0.8266, 0.8328, 0.9827], ["Se", 0.8259, 0.8339, 0.1178], ["W", 0.3251, 0.4984, 0.05], ["Se", 0.9929, 0.1657, 0.9831], ["Se", 0.9918, 0.1652, 0.1176], ["W", 0.4918, 0.833, 0.0497], ["Se", 0.1585, 0.4987, 0.9827], ["Se", 0.1591, 0.4985, 0.1179], ["W", 0.4924, 0.3347, 0.0496], ["Se", 0.1583, 0.9989, 0.9826], ["Se", 0.16, 0.9999, 0.1177], ["W", 0.6602, 0.6674, 0.0504], ["Se", 0.3252, 0.3325, 0.9822], ["Se", 0.3264, 0.3331, 0.1176], ["W", 0.8256, 0.9992, 0.0497], ["Se", 0.4924, 0.6657, 0.9833], ["Se", 0.4921, 0.6665, 0.1172], ["W", 0.66, 0.1668, 0.0489], ["Se", 0.3228, 0.8303, 0.9835], ["Se", 0.3261, 0.8335, 0.1174], ["W", 0.8269, 0.5, 0.0506], ["Se", 0.4912, 0.1659, 0.9824], ["Se", 0.4935, 0.1685, 0.1151], ["W", 0.9923, 0.8328, 0.0505], ["Se", 0.6612, 0.5015, 0.9836], ["Se", 0.6591, 0.4998, 0.1176], ["W", 0.9923, 0.3323, 0.0504], ["Se", 0.6582, 0.9991, 0.9814], ["Se", 0.6586, 0.0002, 0.1167], ["O", 0.6178, 0.4369, 0.8578], ["Al", 0.5272, 0.6579, 0.5963], ["O", 0.3701, 0.9592, 0.3338], ["O", 0.5263, 0.3758, 0.7062], ["O", 0.8499, 0.7857, 0.39], ["O", 0.1146, 0.9236, 0.3458], ["O", 0.1508, 0.6344, 0.5869], ["O", 0.6493, 0.8005, 0.7499], ["O", 0.0639, 0.4937, 0.4398], ["O", 0.6885, 0.3883, 0.7751], ["O", 0.2624, 0.82, 0.6751], ["O", 0.4793, 0.4256, 0.3393], ["O", 0.8853, 0.9216, 0.2819], ["O", 0.154, 0.7685, 0.4896], ["Al", 0.1654, 0.8892, 0.6408], ["Al", 0.0111, 0.0463, 0.7026], ["O", 0.2894, 0.5062, 0.7143], ["O", 0.1684, 0.3281, 0.5594], ["Sc", 0.0898, 0.5055, 0.3554], ["O", 0.3475, 0.7705, 0.7728], ["Al", 0.8483, 0.0761, 0.5004], ["O", 0.5353, 0.0104, 0.7142], ["Al", 0.0151, 0.6274, 0.8306], ["Al", 0.53, 0.3948, 0.7878], ["Al", 0.6707, 0.0194, 0.3695], ["O", 0.9594, 0.832, 0.5382], ["Al", 0.4364, 0.4756, 0.6983], ["O", 0.0038, 0.8677, 0.7506], ["O", 0.2013, 0.6905, 0.3066], ["O", 0.4139, 0.9157, 0.8705], ["O", 0.8401, 0.898, 0.6703], ["O", 0.1122, 0.0648, 0.8281], ["O", 0.6885, 0.8007, 0.5787], ["O", 0.3027, 0.6045, 0.4936], ["Al", 0.142, 0.9405, 0.7953], ["Al", 0.7822, 0.9546, 0.6152], ["Al", 0.9553, 0.7169, 0.7162], ["Al", 0.7666, 0.2568, 0.3312], ["Al", 0.1211, 0.34, 0.7079], ["O", 0.989, 0.2034, 0.4678], ["Sc", 0.3819, 0.2202, 0.4766], ["O", 0.6056, 0.3649, 0.2468], ["O", 0.7211, 0.1248, 0.5093], ["Al", 0.3538, 0.6872, 0.3078], ["O", 0.2943, 0.5128, 0.2951], ["O", 0.8312, 0.4324, 0.6781], ["Al", 0.0127, 0.2374, 0.5942], ["Al", 0.4845, 0.9698, 0.2779], ["Al", 0.8715, 0.6401, 0.3815], ["O", 0.7691, 0.5515, 0.331], ["O", 0.3522, 0.1543, 0.394], ["Al", 0.1917, 0.8214, 0.3389], ["Sc", 0.3174, 0.7702, 0.5438], ["O", 0.5675, 0.0594, 0.4118], ["Al", 0.6651, 0.8264, 0.8209], ["O", 0.3772, 0.2494, 0.7958], ["O", 0.4866, 0.5208, 0.7701], ["O", 0.139, 0.0225, 0.6681], ["O", 0.4588, 0.953, 0.5803], ["O", 0.0106, 0.3581, 0.7601], ["O", 0.9202, 0.3188, 0.582], ["Al", 0.616, 0.4136, 0.3145], ["O", 0.9023, 0.4541, 0.8511], ["O", 0.0102, 0.726, 0.6497], ["O", 0.4545, 0.103, 0.5019], ["Al", 0.1758, 0.0514, 0.3984], ["O", 0.7003, 0.6275, 0.5085], ["Al", 0.7121, 0.7384, 0.6996], ["Al", 0.3241, 0.3443, 0.5826], ["Al", 0.2825, 0.7837, 0.8367], ["O", 0.402, 0.6974, 0.6046], ["Al", 0.9642, 0.4587, 0.7225], ["O", 0.5471, 0.6519, 0.4414], ["O", 0.0728, 0.4696, 0.6693], ["O", 0.6628, 0.9802, 0.8165], ["O", 0.4704, 0.8537, 0.4799], ["Al", 0.5499, 0.0483, 0.6403], ["O", 0.8804, 0.677, 0.853], ["O", 0.8323, 0.1655, 0.3755], ["O", 0.4766, 0.8168, 0.2725], ["O", 0.6489, 0.2013, 0.8648], ["Sc", 0.1681, 0.4094, 0.4798], ["Al", 0.4058, 0.0895, 0.575], ["O", 0.3573, 0.2206, 0.558], ["O", 0.8996, 0.0686, 0.5678], ["O", 0.3977, 0.0868, 0.65], ["O", 0.1689, 0.6037, 0.8447], ["O", 0.053, 0.6895, 0.3814], ["Al", 0.5496, 0.0288, 0.4842], ["O", 0.142, 0.3569, 0.383], ["O", 0.655, 0.867, 0.3764], ["Al", 0.7996, 0.7949, 0.5283], ["Sc", 0.3544, 0.4566, 0.3734], ["O", 0.5706, 0.3929, 0.4747], ["O", 0.9633, 0.1857, 0.8576], ["Al", 0.7267, 0.3615, 0.8413], ["O", 0.5115, 0.6986, 0.8501], ["Sc", 0.253, 0.6433, 0.6561], ["Sc", 0.7087, 0.9977, 0.7311], ["O", 0.8666, 0.5738, 0.4476], ["O", 0.3531, 0.6495, 0.3789], ["O", 0.616, 0.1998, 0.6002], ["Al", 0.4212, 0.7052, 0.4442], ["O", 0.019, 0.1976, 0.6621], ["Sc", 0.9635, 0.5176, 0.6071], ["Al", 0.7096, 0.7921, 0.4208], ["O", 0.8236, 0.8713, 0.8465], ["Al", 0.9397, 0.0397, 0.8256], ["Al", 0.1212, 0.8962, 0.5155], ["O", 0.1639, 0.2164, 0.7382], ["Sc", 0.0403, 0.3723, 0.8421], ["Al", 0.4759, 0.1174, 0.3711], ["Al", 0.2221, 0.2379, 0.8063], ["O", 0.3432, 0.3928, 0.4578], ["O", 0.5636, 0.6246, 0.6625], ["Al", 0.7386, 0.4977, 0.4964], ["O", 0.3259, 0.3438, 0.6529], ["O", 0.2917, 0.0009, 0.7572], ["Al", 0.9953, 0.2019, 0.3967], ["Al", 0.5754, 0.0338, 0.8567], ["O", 0.4404, 0.0478, 0.2292], ["Al", 0.5151, 0.5144, 0.4877], ["O", 0.461, 0.5068, 0.5577], ["O", 0.1742, 0.0301, 0.468], ["Al", 0.9525, 0.9184, 0.3425], ["O", 0.9929, 0.6079, 0.7572], ["Al", 0.3642, 0.9076, 0.731], ["O", 0.6208, 0.2722, 0.3491], ["Al", 0.7025, 0.4474, 0.7081], ["O", 0.1394, 0.8087, 0.8346], ["O", 0.7857, 0.9042, 0.4778], ["O", 0.6966, 0.0222, 0.6474], ["Sc", 0.3479, 0.5758, 0.7937], ["O", 0.6473, 0.0821, 0.3067], ["O", 0.7743, 0.6286, 0.7135], ["O", 0.2306, 0.3912, 0.8284], ["Al", 0.7547, 0.2625, 0.5584], ["O", 0.9219, 0.3963, 0.3208], ["O", 0.8026, 0.4374, 0.5458], ["Al", 0.0446, 0.6315, 0.4512], ["Sc", 0.327, 0.1697, 0.7004], ["O", 0.9009, 0.0506, 0.756], ["O", 0.226, 0.9384, 0.5731], ["O", 0.0365, 0.0761, 0.3785], ["H", 0.7898, 0.8681, 0.2758], ["H", 0.4938, 0.0788, 0.1969], ["H", 0.5364, 0.2734, 0.239], ["H", 0.2954, 0.4734, 0.2609], ["H", 0.5663, 0.4146, 0.8909], ["H", 0.5022, 0.688, 0.8891], ["H", 0.7896, 0.6061, 0.8624], ["H", 0.8722, 0.7625, 0.849]]}, "structure_after_r2scan": {"lattice_angstrom": [[11.424, 0.0, 0.0], [-5.712, 9.894, 0.0], [0.0, 0.0, 24.69]], "sites_fractional": [["W", 0.1082, 0.6764, 0.0523], ["Se", 0.7753, 0.3441, 0.9843], ["Se", 0.7739, 0.3425, 0.1202], ["W", 0.2745, 0.0097, 0.0515], ["Se", 0.9417, 0.6764, 0.9849], ["Se", 0.9416, 0.6766, 0.1201], ["W", 0.1081, 0.1764, 0.052], ["Se", 0.7755, 0.8434, 0.9842], ["Se", 0.7751, 0.8431, 0.1202], ["W", 0.2742, 0.5088, 0.0517], ["Se", 0.9414, 0.1765, 0.9846], ["Se", 0.9417, 0.1761, 0.1201], ["W", 0.4398, 0.8431, 0.0513], ["Se", 0.1068, 0.5083, 0.9844], ["Se", 0.1082, 0.5092, 0.1197], ["W", 0.4412, 0.3439, 0.0514], ["Se", 0.1073, 0.0096, 0.984], ["Se", 0.1085, 0.0098, 0.1197], ["W", 0.6089, 0.6777, 0.0522], ["Se", 0.2739, 0.3424, 0.9837], ["Se", 0.2751, 0.3434, 0.1195], ["W", 0.7763, 0.0098, 0.052], ["Se", 0.4412, 0.6765, 0.9846], ["Se", 0.4407, 0.6768, 0.1192], ["W", 0.6084, 0.178, 0.0514], ["Se", 0.2725, 0.8423, 0.9841], ["Se", 0.2749, 0.8437, 0.1198], ["W", 0.775, 0.5096, 0.0526], ["Se", 0.4411, 0.1767, 0.9833], ["Se", 0.4407, 0.1785, 0.1184], ["W", 0.9414, 0.8433, 0.0522], ["Se", 0.609, 0.5113, 0.985], ["Se", 0.6076, 0.5101, 0.1199], ["W", 0.9404, 0.3423, 0.0524], ["Se", 0.6093, 0.0104, 0.9842], ["Se", 0.6083, 0.0095, 0.1183], ["O", 0.6336, 0.4397, 0.8578], ["Al", 0.5394, 0.6556, 0.5965], ["O", 0.3836, 0.9586, 0.3314], ["O", 0.5368, 0.3733, 0.7068], ["O", 0.8631, 0.7835, 0.3897], ["O", 0.1278, 0.9207, 0.3455], ["O", 0.1633, 0.6333, 0.5869], ["O", 0.6608, 0.7981, 0.7503], ["O", 0.0772, 0.4916, 0.4397], ["O", 0.6963, 0.3802, 0.7755], ["O", 0.2722, 0.8186, 0.6747], ["O", 0.4963, 0.4253, 0.341], ["O", 0.9028, 0.9167, 0.2801], ["O", 0.1682, 0.7685, 0.4888], ["Al", 0.1737, 0.8843, 0.6399], ["Al", 0.0222, 0.0413, 0.7029], ["O", 0.3, 0.5028, 0.7142], ["O", 0.1809, 0.3254, 0.5591], ["Sc", 0.1034, 0.5038, 0.355], ["O", 0.3552, 0.7659, 0.7723], ["Al", 0.8606, 0.0741, 0.5], ["O", 0.545, 0.0058, 0.7139], ["Al", 0.0214, 0.62, 0.8296], ["Al", 0.5411, 0.3929, 0.7887], ["Al", 0.6844, 0.0178, 0.3685], ["O", 0.9723, 0.8306, 0.5377], ["Al", 0.448, 0.4733, 0.6984], ["O", 0.0156, 0.8646, 0.7497], ["O", 0.2147, 0.6879, 0.3058], ["O", 0.4202, 0.8997, 0.873], ["O", 0.8514, 0.8928, 0.67], ["O", 0.1228, 0.0609, 0.8277], ["O", 0.7002, 0.7984, 0.5782], ["O", 0.3157, 0.6027, 0.4935], ["Al", 0.1519, 0.9364, 0.7955], ["Al", 0.7943, 0.9516, 0.6155], ["Al", 0.9657, 0.7125, 0.716], ["Al", 0.7807, 0.2552, 0.3303], ["Al", 0.1336, 0.3354, 0.7079], ["O", 0.0016, 0.2012, 0.4672], ["Sc", 0.3948, 0.2181, 0.476], ["O", 0.6154, 0.3673, 0.2456], ["O", 0.7338, 0.1238, 0.508], ["Al", 0.3683, 0.6862, 0.3071], ["O", 0.314, 0.513, 0.2943], ["O", 0.8404, 0.4264, 0.6779], ["Al", 0.025, 0.2348, 0.594], ["Al", 0.5004, 0.9697, 0.2758], ["Al", 0.8857, 0.6384, 0.3809], ["O", 0.7847, 0.5503, 0.3301], ["O", 0.3655, 0.1512, 0.3933], ["Al", 0.2053, 0.8194, 0.3376], ["Sc", 0.3313, 0.7685, 0.5442], ["O", 0.5795, 0.0574, 0.4102], ["Al", 0.674, 0.8229, 0.8217], ["O", 0.3894, 0.2479, 0.7977], ["O", 0.4976, 0.5186, 0.7701], ["O", 0.1504, 0.0191, 0.6676], ["O", 0.4689, 0.9488, 0.5814], ["O", 0.0217, 0.3532, 0.759], ["O", 0.9331, 0.3165, 0.5812], ["Al", 0.6307, 0.4135, 0.3136], ["O", 0.9099, 0.4464, 0.8505], ["O", 0.0193, 0.7209, 0.6492], ["O", 0.4668, 0.0999, 0.5017], ["Al", 0.1888, 0.0491, 0.3978], ["O", 0.7139, 0.627, 0.5071], ["Al", 0.7228, 0.7346, 0.7005], ["Al", 0.3371, 0.3423, 0.5824], ["Al", 0.2881, 0.7764, 0.8364], ["O", 0.4139, 0.6945, 0.6051], ["Al", 0.9748, 0.4534, 0.7216], ["O", 0.5589, 0.6498, 0.4406], ["O", 0.0838, 0.4669, 0.6683], ["O", 0.6685, 0.9757, 0.8168], ["O", 0.484, 0.8525, 0.4795], ["Al", 0.5626, 0.0461, 0.6404], ["O", 0.8858, 0.6685, 0.8479], ["O", 0.8457, 0.1645, 0.3751], ["O", 0.4899, 0.8158, 0.2714], ["O", 0.6483, 0.1931, 0.8654], ["Sc", 0.1814, 0.4074, 0.4798], ["Al", 0.4195, 0.088, 0.5751], ["O", 0.3704, 0.2191, 0.5574], ["O", 0.9106, 0.0661, 0.5676], ["O", 0.4126, 0.0883, 0.6501], ["O", 0.1757, 0.5974, 0.8439], ["O", 0.0675, 0.6873, 0.3808], ["Al", 0.5625, 0.0278, 0.4824], ["O", 0.1551, 0.3554, 0.3822], ["O", 0.6708, 0.8664, 0.3755], ["Al", 0.8125, 0.7938, 0.528], ["Sc", 0.369, 0.4561, 0.3729], ["O", 0.5839, 0.3914, 0.4744], ["O", 0.9749, 0.1817, 0.8577], ["Al", 0.7335, 0.354, 0.8424], ["O", 0.5217, 0.6924, 0.8508], ["Sc", 0.2645, 0.6413, 0.6567], ["Sc", 0.7194, 0.9958, 0.7319], ["O", 0.8805, 0.5719, 0.4468], ["O", 0.3645, 0.6481, 0.3787], ["O", 0.6285, 0.1965, 0.5992], ["Al", 0.4334, 0.7034, 0.4441], ["O", 0.0314, 0.1941, 0.6619], ["Sc", 0.9757, 0.5164, 0.607], ["Al", 0.7226, 0.79, 0.4204], ["O", 0.833, 0.8686, 0.8468], ["Al", 0.9504, 0.0356, 0.8258], ["Al", 0.1346, 0.8954, 0.515], ["O", 0.1765, 0.2125, 0.7385], ["Sc", 0.0497, 0.3677, 0.8416], ["Al", 0.4894, 0.1165, 0.369], ["Al", 0.2338, 0.2347, 0.807], ["O", 0.3561, 0.3911, 0.4575], ["O", 0.5752, 0.6221, 0.6626], ["Al", 0.7522, 0.4967, 0.4956], ["O", 0.3374, 0.3424, 0.6527], ["O", 0.3025, 0.9978, 0.7578], ["Al", 0.0087, 0.2004, 0.3961], ["Al", 0.5769, 0.0259, 0.8566], ["O", 0.4659, 0.0544, 0.2265], ["Al", 0.5279, 0.5126, 0.4872], ["O", 0.4739, 0.5051, 0.5573], ["O", 0.1875, 0.0291, 0.4675], ["Al", 0.9657, 0.9162, 0.3419], ["O", 0.0036, 0.6026, 0.756], ["Al", 0.374, 0.9046, 0.7309], ["O", 0.6349, 0.2711, 0.3475], ["Al", 0.7126, 0.4419, 0.7088], ["O", 0.146, 0.802, 0.8341], ["O", 0.798, 0.9024, 0.4773], ["O", 0.7092, 0.0193, 0.6481], ["Sc", 0.3585, 0.572, 0.794], ["O", 0.6623, 0.0813, 0.3057], ["O", 0.7848, 0.624, 0.7141], ["O", 0.2402, 0.3879, 0.8275], ["Al", 0.7677, 0.261, 0.5578], ["O", 0.936, 0.394, 0.3198], ["O", 0.8156, 0.4359, 0.5453], ["Al", 0.0588, 0.6301, 0.4509], ["Sc", 0.3382, 0.1665, 0.7001], ["O", 0.912, 0.0468, 0.756], ["O", 0.2381, 0.9379, 0.573], ["O", 0.0495, 0.074, 0.3778], ["H", 0.8091, 0.8607, 0.2713], ["H", 0.5263, 0.0859, 0.1961], ["H", 0.5482, 0.2757, 0.237], ["H", 0.3208, 0.4752, 0.2606], ["H", 0.5893, 0.4352, 0.8918], ["H", 0.501, 0.7, 0.8883], ["H", 0.793, 0.5975, 0.8556], ["H", 0.8815, 0.7557, 0.8468]]}, "definitions": "The barrier for holes is the channel's valence edge less the insulator's, and that for electrons is the insulator's conduction edge less the channel's. By our own rule, the glass's valence edge passes over one filled level for every 20 anions, which in oxides usually puts it 0.2 to 0.7 eV under the highest, and with nitrogen can put it further. Its conduction edge passes over up to as many empty levels that are spread over fewer than ten atoms.", "run_times": ["r²SCAN and HSE06 on the channel in our DFT code, 2 runs (3 to 12 atoms): 24 to 45 s each on 16 vCPUs (AMD EPYC, Intel Xeon).", "melt, quench and vibrations of the glass with PET-MAD, 6 runs (125 atoms): 2,991 to 3,122 s each on 4 vCPUs (AMD EPYC).", "r²SCAN relaxation of the glass in our DFT code, 6 runs (125 atoms): 108 to 453 s each on 16 vCPUs (AMD EPYC, Intel Xeon).", "levels of the glass in our DFT code, once with HSE06 and twice with dielectric-dependent PBE0, 6 runs (125 atoms): 178 to 411 s each on 16 vCPUs (AMD EPYC, Intel Xeon).", "melt and quench of the film with PET-MAD, 16 runs (152 atoms): 2,308 to 3,425 s each on 4 vCPUs (AMD EPYC).", "relaxation of the sheet on the film with PET-MAD and D3, 16 runs (188 atoms): 581 to 938 s each on 4 vCPUs (AMD EPYC).", "r²SCAN+rVV10 relaxation of the stack in our DFT code, 16 runs (188 atoms): 78 to 265 s each on 16 vCPUs (AMD EPYC, Intel Xeon)."]}